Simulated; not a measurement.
{"formula": "SrNi2Sn2O7", "space_group": "I4/mmm", "property": "effective masses", "method": {"name": "r²SCAN+U without spin–orbit coupling or phonons, as the bare bands' conductivity masses, averaged over each edge's carriers at 300 K", "program": "The DFT code and BoltzTraP2 26.3.1", "known_error": "We have no test on magnets, whose masses depend strongly on the functional and the U."}, "notes": ["A carrier's mass is the harmonic mean over directions.", "The distance to the next band is the least at one k-point, among the states within 0.1 eV of the edge.", "The moments are held in their order, which a real crystal may have lost at 300 K. Another order, even of nearly the same energy, can halve or double a heavy mass.", "Values are capped at 50 mₑ. A heavier mass is only rough, and the interpolation's noise can make it far too light.", "These masses can depend strongly on the U, and with the same U two codes differed by a quarter in one of our tests. Real carriers in such a crystal may hop as small polarons, which are left out.", "The remaining notes are on the crystal's structure and ground state.", "In our tests on oxides of divalent Mn or Ni, the gap in r²SCAN with a U was mostly too narrow, by up to 1.8 eV.", "r²SCAN+U can choose the wrong magnetic order, or give one to a crystal that really has none."], "values": {"electron_mass_mₑ": 0.31, "electron_masses_by_direction_mₑ": {"in the ab plane": 0.29, "along c": 0.39}, "electron_density_of_states_mass_mₑ": 0.31, "effective_density_of_conduction_states_at_300_K_per_cm3": 4.3e+18, "distance_to_the_next_conduction_band_of_its_spin_eV": 1.56, "hole_mass_mₑ": 1.9, "hole_masses_by_direction_mₑ": {"in the ab plane": 1.3, "along c": "over 50"}, "hole_density_of_states_mass_mₑ": 3.8, "effective_density_of_valence_states_at_300_K_per_cm3": 1.8e+20, "distance_to_the_next_valence_band_of_its_spin_eV": 0.01}, "structure": {"cell": {"a": 4.121, "c": 16.826}, "sites": [["Sr", "2a", 0, 0, 0], ["Ni", "4d", 0, 0.5, 0.25], ["Sn", "4e", 0, 0, 0.3818], ["O", "2b", 0, 0, 0.5], ["O", "4e", 0, 0, 0.2603], ["O", "8g", 0, 0.5, 0.1208]], "relaxed_in": "r²SCAN+U (U = 2.4 eV on Ni)", "starting_structure": "a calculated one from the Alexandria database"}, "ground_state": {"method": "r²SCAN+U", "program": "dft", "energy_above_hull_meV_per_atom": 73, "magnetic_order": "antiferromagnetic"}, "notes_on_the_results": {"notes": ["Holes: 1.26 mₑ in the ab plane and 120 along c, with a harmonic mean of 1.88. Their density-of-states mass, with all bands and valleys, is 3.76 mₑ. At the edge's own wavevector, the next band of its spin lies 0.04 eV lower. Among the states within 0.1 eV of the edge, that vertical distance falls to about 0.01 eV.", "The magnetic cell is twice as large as the crystal's primitive cell. That folds the bands, so the next band can be the same one, brought from another wavevector."]}, "run_times": {"this_property": ["r²SCAN+U single point with band energies, 7 runs (24 atoms, 160 k-points, spin-polarised): from 16 s (bands at 1 k-point) to 86 s (bands at 320 k-points) on 16 vCPUs (AMD EPYC), summing to 5.3 min.", "BoltzTraP2, band interpolation and Boltzmann transport (24 atoms, 12 bands, 489 irreducible k-points): 24 s on 4 vCPUs (AMD EPYC).", "Together these used 86 vCPU-minutes."]}}